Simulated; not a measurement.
{"step": "SiHBr* → SiBr* + H*", "face": "Mo(321)", "about": "Part of a network of reactions for the thermal atomic layer deposition of Mo on itself. The slab was cut from the crystal at rev-vdW-DF2's lattice (a = 3.149 Å), and is 8.2 Å thick, with its lowest 45% of atoms held. It has narrow (110) terraces, between close-packed steps. In rev-vdW-DF2's tests of this slab with Cl, CO and an adatom, a finer k-mesh than the energies' moved an energy of adsorption by up to 0.02 eV (0.9%), a wider cell (where the site was the same) by 0.010 eV (0.5%), and more held layers by 0.007 eV (0.4%), where the percentages are of those energies' mean size.", "method": "Plane-wave PAW DFT in our DFT code. rev-vdW-DF2 made the structures and vibrations, from starts that learned potentials proposed, and r²SCAN+rVV10, optB88-vdW and RPBE are single points on those structures. optB88-vdW is close kin to rev-vdW-DF2, so their agreement shows little, and RPBE has no dispersion, so it binds large fragments too weakly. A star marks what is adsorbed. Each fragment is alone in its cell on a clean face, where a film that grows is crowded and rough. Energies are electronic, with no zero-point energy unless they say so. The slab is Mo66, with its lowest 30 atoms held, in a cell of 1.11 nm² by 25 Å, with a dipole correction. Its k-mesh is 2×2 shifted for structures and 3×3 for energies, which are extrapolated from a Gaussian smearing of 0.2 eV. Each energy had a search for lower electronic states. rev-vdW-DF2's also tested for a magnet, and the other methods have spin only where it found one. Wavenumbers are with the slab held still, so by the reduced mass the stretch of a bond to one of its atoms is too low, by up to about half where that atom is much the lighter. Reactants and products are each at their lowest found, and apart, from runs that aren't among those timed here. Atoms count as bonded within 1.22 times the sum of their covalent radii plus 0.1 Å, and hollows of different stacking aren't told apart.", "search": "The learned potential PET-MAD began 18 scans and 40 guesses with the bonds half made, and refined the lowest. DFT tried 1 of the lowest paths, and a lower one may exist. Moves between sites and conformers are taken to be faster than the step. One calculator jumped between all these structures, which is the likely cause of any warning on its trajectory's energy.", "known_errors": ["Against 15 barriers of small molecules on Ru, Rh, Ir and NiAl, derived from measurements (three are those of functionals that match molecular beams, one of them RPBE), the mean absolute error was 0.41 eV (46% of the mean size) in rev-vdW-DF2, 0.50 (55%) in r²SCAN+rVV10, 0.35 (39%) in optB88-vdW and 0.16 (18%) in RPBE. On average rev-vdW-DF2 put the 7 from the gas 0.56 eV (77%) too low, the 5 splittings on the surface 0.29 eV (31%) too low and the 3 recombinations 0.28 eV (22%) too high. In rev-vdW-DF2, 29 differences between them of over 0.2 eV (0.87 on average) were 58% off, and 86% had the right sign. So rev-vdW-DF2 missed our pass mark (0.2 eV and 25%, with differences under 50% off and 85% right in sign). RPBE met it. Trends between faces are barely tested. No measured case had a halogen, a precursor or a large ligand, or was on Mo or a silicide.", "A random 162 steps were searched again on PET-MAD alone, about three times as hard and from another seed. In rev-vdW-DF2 its top was over 0.1 eV lower (about 14% of a typical barrier) in 24, and that much higher in 11. Only 10 of the lower ones were converged saddles that lead to the products, and those were at most 0.5 eV lower.", "As a test of the program alone, VASP made r²SCAN+rVV10 single points on the same structures for 1099 steps of smaller fragments without spin. Its barriers differed from our DFT code's by a mean 0.004 eV (0.6% of their mean size), and by at most 0.03."], "outcome": "On the lowest proposed path DFT couldn't converge this step's saddle, so the barrier is only an estimate, which may be too high or too low. The top is no stationary point: DFT relaxed it with its reacting coordinates held where PET-MAD's path was highest, and with springs on any other bond within the adsorbate that was about to part. Its distances from the slab were held too, as a first relaxation slid away from that point or was otherwise unsound. ", "reaction_energy_eV": {"rev-vdW-DF2": 0.31, "r²SCAN+rVV10": 0.34, "optB88-vdW": 0.21, "RPBE": 0.04, "range": "0.30 eV, 133% of their mean size (0.13 eV without RPBE)", "signs": "agree"}, "in_rev-vdW-DF2": {"apart": {"SiHBr*": "Si to 5 Mo; H to 1 Mo; Br to 1 Mo", "H*": "H to 2 Mo", "SiBr*": "Si to 4 Mo"}, "at_the_top": {"bonds_to_the_slab_Å": {"Si1–Mo(s)": [2.48, 2.55, 2.61, 2.8, 3.1, 3.19], "H2–Mo(s)": [1.85]}, "own_bonds_Å": {"Si1–H2": 1.7, "Si1–Br3": 2.31}, "bader_charge_e": -0.61, "bader_charges_e": {"Si1": 0.56, "H2": -0.54, "Br3": -0.64}, "work_function_eV": {"clean": 4.45, "with_it": 4.79}, "d_band_centre_of_the_bonded_atoms_when_clean_eV": -0.2, "largest_move_of_a_slab_atom_Å": 0.08, "wavenumbers_cm-1": "18 37 118 191 244 331 416 1074 1469", "structure_Å": "Si1 0.00 0.00 0.72; H2 -0.16 -1.48 1.53; Br3 0.10 1.02 2.79; Mo(s) 1.05 -1.46 -1.42; Mo(s) -1.02 0.42 -1.51; Mo(s) -0.04 2.85 -0.72; Mo(s) 1.97 0.95 -0.70; Mo(s) -0.96 -2.27 0.06; Mo(s) -3.00 -0.35 0.02"}}, "notes": ["In rev-vdW-DF2, r²SCAN+rVV10, optB88-vdW the top lies below the reactants or the products, so the barrier is only the rise to the higher of those."], "run_times": ["a search for a fragment's poses with the learned potential PET-MAD (69 atoms): 133 s on 16 vCPUs (AMD EPYC).", "a search for a step's saddles with the learned potential PET-MAD (69 atoms): 781 s on 16 vCPUs (AMD EPYC).", "rev-vdW-DF2 search for a saddle and its ends in our DFT code, with the learned potential PET-MAD choosing the steps (69 atoms): 418 s on 16 vCPUs (AMD EPYC).", "rev-vdW-DF2 relaxation of a slab in our DFT code (66 atoms): 29 s on 16 vCPUs (AMD EPYC).", "rev-vdW-DF2 single point on a slab in our DFT code, with a search for lower electronic states, 3 runs (66 to 69 atoms): 16 to 402 s each on 16 vCPUs (AMD EPYC, Intel Xeon).", "r²SCAN+rVV10 single point on a slab in our DFT code, with a search for lower electronic states, 2 runs (66 to 69 atoms): 117 to 139 s each on 16 vCPUs (AMD EPYC).", "optB88-vdW single point on a slab in our DFT code, with a search for lower electronic states, 2 runs (66 to 69 atoms): 36 to 51 s each on 16 vCPUs (AMD EPYC).", "RPBE single point on a slab in our DFT code, with a search for lower electronic states, 2 runs (66 to 69 atoms): 34 to 68 s each on 16 vCPUs (AMD EPYC, Intel Xeon).", "rev-vdW-DF2 relaxation of a held top in our DFT code, with the learned potential PET-MAD choosing the steps (69 atoms): 58 s on 16 vCPUs (AMD EPYC).", "rev-vdW-DF2 force constants of an adsorbate by finite differences in our DFT code (69 atoms): 231 s on 16 vCPUs (AMD EPYC)."]}